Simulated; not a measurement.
{"formula": "NiTi(PO4)2", "space_group": "P2_1/m", "property": "infrared spectrum", "method": {"name": "r²SCAN+U (U = 2.4 eV on Ni and 1.4 eV on Ti), from the harmonic vibrations at Γ and the Born charges, with those charges from Berry phases, and with the electronic permittivity in HSE06", "program": "dft", "known_error": "In our tests of r²SCAN on 200 measured infrared and Raman lines of 41 crystals, half of the frequencies were within 1.6% and nine in ten within 7%, soft ones worst, but no intensity was compared with a measurement; none of those tests was on a magnet."}, "notes": ["In our tests HSE06's electronic permittivity was 5% below the measured one in MnO, and 7 to 25% below PBEsol+U's in four oxides.", "By symmetry, the optical modes are 22Ag + 14Bg, seen in Raman spectra alone; and 13Au + 20Bu, seen in infrared spectra alone.", "Only a few kinds of bond are examined in naming a mode's motion, so it may also stretch others.", "The magnetic order has less symmetry than the atoms, and the modes are averaged over its domains, so any splitting that it causes is left out.", "The lines are at their harmonic, transverse frequencies. Stability away from Γ wasn't calculated. Intensities are areas, averaged over directions and for a mole of the formula as it's written. A relative one has the largest as 100, and is null where symmetry forbids the line. Brackets give the direction of the field that is absorbed. Only the main shares of the kinetic energy are given.", "The remaining notes are on the crystal's structure and ground state.", "In our tests on oxides of divalent Mn or Ni, the gap in r²SCAN with a U was mostly too narrow, by up to 1.8 eV.", "r²SCAN+U can choose the wrong magnetic order, or give one to a crystal that really has none."], "structure": {"cell": {"a": 4.815, "b": 5.795, "c": 9.826, "beta": 91.04}, "sites": [["Ni", "2e", 0.0485, 0.25, 0.2726], ["Ti", "2e", 0.4592, 0.25, 0.7728], ["P", "2e", 0.5763, 0.25, 0.0951], ["P", "2e", 0.8798, 0.25, 0.5924], ["O", "2e", 0.1887, 0.25, 0.6323], ["O", "2e", 0.2674, 0.25, 0.1073], ["O", "2e", 0.6539, 0.25, 0.9435], ["O", "2e", 0.8362, 0.25, 0.4423], ["O", "4f", 0.2709, 0.5482, 0.3319], ["O", "4f", 0.2784, 0.5412, 0.8313]], "relaxed_in": "r²SCAN+U (U = 2.4 eV on Ni and 1.4 eV on Ti)", "starting_structure": "a calculated one from the Materials Project"}, "values": {"infrared_active_lines": 33, "strongest_line_cm-1": 994, "its_intensity_km_per_mol": 2300, "total_intensity_km_per_mol": 12047, "highest_polar_longitudinal_frequency_cm-1": 1308, "lines": [{"frequency_cm-1": 74, "symmetry": "Ag", "relative_intensity": null, "raman_active": true, "kinetic_energy": "O 43%, Ni 22%, P 19%"}, {"frequency_cm-1": 107, "symmetry": "Bg", "relative_intensity": null, "raman_active": true, "kinetic_energy": "Ni 43%, O 27%, Ti 18%"}, {"frequency_cm-1": 149, "symmetry": "Au (∥ b)", "relative_intensity": 0, "raman_active": false, "kinetic_energy": "O 39%, Ni 28%, P 23%"}, {"frequency_cm-1": 155, "symmetry": "Bg", "relative_intensity": null, "raman_active": true, "kinetic_energy": "O 78%", "motion": "turns PO₄ groups"}, {"frequency_cm-1": 157, "symmetry": "Ag", "relative_intensity": null, "raman_active": true, "kinetic_energy": "Ni 38%, O 31%, P 19%"}, {"frequency_cm-1": 160, "symmetry": "Ag", "relative_intensity": null, "raman_active": true, "kinetic_energy": "Ni 59%, O 27%"}, {"frequency_cm-1": 167, "symmetry": "Bu (⊥ b)", "relative_intensity": 3, "raman_active": false, "kinetic_energy": "O 54%, Ni 22%"}, {"frequency_cm-1": 176, "symmetry": "Bg", "relative_intensity": null, "raman_active": true, "kinetic_energy": "O 99%", "motion": "turns PO₄ groups"}, {"frequency_cm-1": 177, "symmetry": "Bu (⊥ b)", "relative_intensity": 2, "raman_active": false, "kinetic_energy": "Ni 56%, O 22%"}, {"frequency_cm-1": 188, "symmetry": "Au (∥ b)", "relative_intensity": 12, "raman_active": false, "kinetic_energy": "Ni 45%, O 41%"}, {"frequency_cm-1": 200, "symmetry": "Bg", "relative_intensity": null, "raman_active": true, "kinetic_energy": "Ni 42%, O 33%, P 16%"}, {"frequency_cm-1": 205, "symmetry": "Ag", "relative_intensity": null, "raman_active": true, "kinetic_energy": "O 52%, Ti 23%, P 20%", "motion": "shifts PO₄ groups"}, {"frequency_cm-1": 213, "symmetry": "Au (∥ b)", "relative_intensity": 3, "raman_active": false, "kinetic_energy": "O 91%", "motion": "turns PO₄ groups"}, {"frequency_cm-1": 215, "symmetry": "Bu (⊥ b)", "relative_intensity": 0, "raman_active": false, "kinetic_energy": "O 61%, Ni 26%"}, {"frequency_cm-1": 217, "symmetry": "Ag", "relative_intensity": null, "raman_active": true, "kinetic_energy": "O 66%, P 18%, Ni 15%"}, {"frequency_cm-1": 224, "symmetry": "Bg", "relative_intensity": null, "raman_active": true, "kinetic_energy": "O 56%, P 34%", "motion": "shifts PO₄ groups"}, {"frequency_cm-1": 247, "symmetry": "Bg", "relative_intensity": null, "raman_active": true, "kinetic_energy": "O 73%, Ti 25%", "motion": "turns PO₄ groups"}, {"frequency_cm-1": 248, "symmetry": "Au (∥ b)", "relative_intensity": 3, "raman_active": false, "kinetic_energy": "O 75%, Ti 19%", "motion": "turns PO₄ groups"}, {"frequency_cm-1": 274, "symmetry": "Ag", "relative_intensity": null, "raman_active": true, "kinetic_energy": "O 68%, Ti 17%"}, {"frequency_cm-1": 278, "symmetry": "Au (∥ b)", "relative_intensity": 0, "raman_active": false, "kinetic_energy": "O 95%", "motion": "turns PO₄ groups"}, {"frequency_cm-1": 301, "symmetry": "Bu (⊥ b)", "relative_intensity": 2, "raman_active": false, "kinetic_energy": "O 65%"}, {"frequency_cm-1": 302, "symmetry": "Ag", "relative_intensity": null, "raman_active": true, "kinetic_energy": "O 49%, Ni 27%"}, {"frequency_cm-1": 312, "symmetry": "Bu (⊥ b)", "relative_intensity": 0, "raman_active": false, "kinetic_energy": "O 57%, P 23%"}, {"frequency_cm-1": 317, "symmetry": "Bu (⊥ b)", "relative_intensity": 8, "raman_active": false, "kinetic_energy": "O 67%, Ti 22%"}, {"frequency_cm-1": 319, "symmetry": "Bg", "relative_intensity": null, "raman_active": true, "kinetic_energy": "O 95%", "motion": "turns PO₄ groups"}, {"frequency_cm-1": 321, "symmetry": "Au (∥ b)", "relative_intensity": 13, "raman_active": false, "kinetic_energy": "O 87%", "motion": "turns PO₄ groups"}, {"frequency_cm-1": 335, "symmetry": "Au (∥ b)", "relative_intensity": 10, "raman_active": false, "kinetic_energy": "O 77%, Ti 20%"}, {"frequency_cm-1": 340, "symmetry": "Ag", "relative_intensity": null, "raman_active": true, "kinetic_energy": "O 79%"}, {"frequency_cm-1": 349, "symmetry": "Bg", "relative_intensity": null, "raman_active": true, "kinetic_energy": "O 82%"}, {"frequency_cm-1": 369, "symmetry": "Bg", "relative_intensity": null, "raman_active": true, "kinetic_energy": "O 97%", "motion": "bends PO₄ groups"}, {"frequency_cm-1": 375, "symmetry": "Ag", "relative_intensity": null, "raman_active": true, "kinetic_energy": "O 59%, Ti 22%"}, {"frequency_cm-1": 379, "symmetry": "Au (∥ b)", "relative_intensity": 2, "raman_active": false, "kinetic_energy": "O 96%", "motion": "bends PO₄ groups"}, {"frequency_cm-1": 387, "symmetry": "Bu (⊥ b)", "relative_intensity": 17, "raman_active": false, "kinetic_energy": "O 49%, Ti 25%, Ni 21%"}, {"frequency_cm-1": 415, "symmetry": "Bu (⊥ b)", "relative_intensity": 43, "raman_active": false, "kinetic_energy": "Ti 54%, O 43%"}, {"frequency_cm-1": 417, "symmetry": "Ag", "relative_intensity": null, "raman_active": true, "kinetic_energy": "Ti 52%, O 31%"}, {"frequency_cm-1": 425, "symmetry": "Bg", "relative_intensity": null, "raman_active": true, "kinetic_energy": "O 90%", "motion": "stretches Ti–O"}, {"frequency_cm-1": 447, "symmetry": "Au (∥ b)", "relative_intensity": 11, "raman_active": false, "kinetic_energy": "O 99%", "motion": "bends PO₄ groups"}, {"frequency_cm-1": 482, "symmetry": "Ag", "relative_intensity": null, "raman_active": true, "kinetic_energy": "O 90%", "motion": "bends PO₄ groups"}, {"frequency_cm-1": 508, "symmetry": "Ag", "relative_intensity": null, "raman_active": true, "kinetic_energy": "O 89%", "motion": "bends PO₄ groups"}, {"frequency_cm-1": 514, "symmetry": "Au (∥ b)", "relative_intensity": 1, "raman_active": false, "kinetic_energy": "O 55%, P 36%", "motion": "bends PO₄ groups"}, {"frequency_cm-1": 516, "symmetry": "Bu (⊥ b)", "relative_intensity": 14, "raman_active": false, "kinetic_energy": "O 83%", "motion": "bends PO₄ groups"}, {"frequency_cm-1": 528, "symmetry": "Bu (⊥ b)", "relative_intensity": 14, "raman_active": false, "kinetic_energy": "O 95%", "motion": "bends PO₄ groups"}, {"frequency_cm-1": 542, "symmetry": "Au (∥ b)", "relative_intensity": 18, "raman_active": false, "kinetic_energy": "O 79%, P 16%", "motion": "bends PO₄ groups"}, {"frequency_cm-1": 567, "symmetry": "Bg", "relative_intensity": null, "raman_active": true, "kinetic_energy": "O 78%, P 22%", "motion": "bends PO₄ groups"}, {"frequency_cm-1": 573, "symmetry": "Bg", "relative_intensity": null, "raman_active": true, "kinetic_energy": "O 74%, P 17%", "motion": "bends PO₄ groups"}, {"frequency_cm-1": 575, "symmetry": "Ag", "relative_intensity": null, "raman_active": true, "kinetic_energy": "O 70%, P 24%", "motion": "bends PO₄ groups"}, {"frequency_cm-1": 577, "symmetry": "Bu (⊥ b)", "relative_intensity": 1, "raman_active": false, "kinetic_energy": "O 78%, P 18%", "motion": "bends PO₄ groups"}, {"frequency_cm-1": 607, "symmetry": "Bu (⊥ b)", "relative_intensity": 6, "raman_active": false, "kinetic_energy": "O 63%, P 24%", "motion": "bends PO₄ groups"}, {"frequency_cm-1": 611, "symmetry": "Ag", "relative_intensity": null, "raman_active": true, "kinetic_energy": "O 66%, P 24%", "motion": "bends PO₄ groups"}, {"frequency_cm-1": 637, "symmetry": "Bu (⊥ b)", "relative_intensity": 20, "raman_active": false, "kinetic_energy": "O 72%, P 26%", "motion": "bends PO₄ groups"}, {"frequency_cm-1": 645, "symmetry": "Ag", "relative_intensity": null, "raman_active": true, "kinetic_energy": "O 74%, P 23%", "motion": "bends PO₄ groups"}, {"frequency_cm-1": 670, "symmetry": "Bu (⊥ b)", "relative_intensity": 14, "raman_active": false, "kinetic_energy": "O 62%, P 29%", "motion": "bends PO₄ groups"}, {"frequency_cm-1": 692, "symmetry": "Ag", "relative_intensity": null, "raman_active": true, "kinetic_energy": "O 67%, P 24%", "motion": "bends PO₄ groups"}, {"frequency_cm-1": 890, "symmetry": "Au (∥ b)", "relative_intensity": 72, "raman_active": false, "kinetic_energy": "O 62%, P 37%", "motion": "stretches P–O antisymmetrically"}, {"frequency_cm-1": 899, "symmetry": "Bg", "relative_intensity": null, "raman_active": true, "kinetic_energy": "O 59%, P 40%", "motion": "stretches P–O antisymmetrically"}, {"frequency_cm-1": 917, "symmetry": "Au (∥ b)", "relative_intensity": 10, "raman_active": false, "kinetic_energy": "O 61%, P 37%", "motion": "stretches P–O antisymmetrically"}, {"frequency_cm-1": 926, "symmetry": "Bg", "relative_intensity": null, "raman_active": true, "kinetic_energy": "O 59%, P 39%", "motion": "stretches P–O antisymmetrically"}, {"frequency_cm-1": 944, "symmetry": "Ag", "relative_intensity": null, "raman_active": true, "kinetic_energy": "O 70%, P 29%", "motion": "stretches P–O"}, {"frequency_cm-1": 947, "symmetry": "Bu (⊥ b)", "relative_intensity": 17, "raman_active": false, "kinetic_energy": "O 92%", "motion": "stretches P–O"}, {"frequency_cm-1": 952, "symmetry": "Bu (⊥ b)", "relative_intensity": 9, "raman_active": false, "kinetic_energy": "O 86%", "motion": "stretches P–O"}, {"frequency_cm-1": 961, "symmetry": "Ag", "relative_intensity": null, "raman_active": true, "kinetic_energy": "O 72%, P 27%", "motion": "stretches P–O"}, {"frequency_cm-1": 982, "symmetry": "Ag", "relative_intensity": null, "raman_active": true, "kinetic_energy": "O 91%", "motion": "stretches P–O"}, {"frequency_cm-1": 994, "symmetry": "Bu (⊥ b)", "relative_intensity": 100, "raman_active": false, "kinetic_energy": "O 69%, P 31%", "motion": "stretches P–O antisymmetrically"}, {"frequency_cm-1": 1033, "symmetry": "Ag", "relative_intensity": null, "raman_active": true, "kinetic_energy": "O 83%, P 17%", "motion": "stretches P–O"}, {"frequency_cm-1": 1075, "symmetry": "Bu (⊥ b)", "relative_intensity": 54, "raman_active": false, "kinetic_energy": "O 73%, P 27%", "motion": "stretches P–O antisymmetrically"}, {"frequency_cm-1": 1162, "symmetry": "Ag", "relative_intensity": null, "raman_active": true, "kinetic_energy": "O 63%, P 37%", "motion": "stretches P–O antisymmetrically"}, {"frequency_cm-1": 1166, "symmetry": "Bu (⊥ b)", "relative_intensity": 26, "raman_active": false, "kinetic_energy": "O 62%, P 38%", "motion": "stretches P–O antisymmetrically"}, {"frequency_cm-1": 1206, "symmetry": "Ag", "relative_intensity": null, "raman_active": true, "kinetic_energy": "O 61%, P 39%", "motion": "stretches P–O antisymmetrically"}, {"frequency_cm-1": 1272, "symmetry": "Bu (⊥ b)", "relative_intensity": 17, "raman_active": false, "kinetic_energy": "O 60%, P 40%", "motion": "stretches P–O antisymmetrically"}]}, "ground_state": {"method": "r²SCAN+U", "program": "dft", "energy_above_hull_meV_per_atom": 32, "magnetic_order": "antiferromagnetic"}, "notes_on_the_results": {"notes": ["The Born charges, as means over directions and each element's atoms, are 2.39 for Ni, 4.88 for Ti, 4.01 for P and −1.91 for O. A line's dipole needn't follow from the mean Born charges, since their principal values run from 2.45 to 4.79 for P and from −4.53 to −0.91 for O.", "The remaining notes are on the crystal's structure and ground state.", "Another structure of this formula, one from the Materials Project in space group R3, lies 8 meV per atom below the crystal."]}, "run_times": {"this_property": ["r²SCAN+U finite-difference Γ-point phonons with their ground state (48 atoms, 18 k-points, spin-polarised): 92 min on 16 vCPUs (Intel Xeon).", "r²SCAN+U single point with Berry-phase polarisation, 73 runs (48 atoms, 3×3×3 k-mesh, spin-polarised): 23 s to 1.7 min each on 16 vCPUs, summing to 68 min.", "HSE06 single point (48 atoms, 8 k-points, spin-polarised): 1.9 min on 16 vCPUs (Intel Xeon).", "HSE06 DFPT permittivity and Born charges with their ground state (48 atoms, 8 k-points, further k-points of its own for the field's response, spin-polarised): 21 min on 32 vCPUs (Intel Xeon).", "Together these used 54 vCPU-hours."]}}